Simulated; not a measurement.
{"formula": "BaCdCoF6", "space_group": "P-31c", "property": "band gap", "method": {"name": "HSE06, without phonons or spin–orbit coupling", "program": "dft", "known_error": "In our tests on 44 magnetic insulators of 3d metals, HSE06 missed the measured gap, mostly an edge of absorption, by 0.7 eV on average, and was usually too wide."}, "notes": ["The least direct gap is taken within one spin.", "HSE06's band edges were sought on its k-mesh, at points where the ground state's bands lie at or near their edges, and where its own levels pointed to a narrower gap. So a place that symmetry doesn't fix is usually taken from those bands, and is only rough.", "Excitations within a partly filled d shell can absorb light far below this gap.", "Coordinates of k are in the reciprocal axes of the conventional cell.", "The remaining notes are on the crystal's structure and ground state.", "r²SCAN+U can choose the wrong magnetic order, or give one to a crystal that really has none."], "caution": "The crystal's structure or ground state is in some doubt; see the notes after the results.", "values": {"band_gap_eV": 4.31, "gap_type": "between opposite spins", "valence_top_at": "near k = (0.66, −0.33, 0.14)", "conduction_bottom_at": "Γ", "least_direct_gap_eV": 4.38, "least_direct_gap_at": "Γ", "sizes_of_the_largest_moments_within_atomic_spheres_μB": {"Co": 2.66}}, "structure": {"cell": {"a": 5.664, "c": 10.966}, "sites": [["Ba", "2b", 0, 0, 0], ["Cd", "2c", "1/3", "2/3", 0.25], ["Co", "2d", "2/3", "1/3", 0.25], ["F", "12i", 0.0237, 0.3762, 0.6457]], "relaxed_in": "r²SCAN+U (U = 2.3 eV on Co)", "starting_structure": "a calculated one from the Alexandria database"}, "ground_state": {"method": "r²SCAN+U", "program": "dft", "energy_above_hull_meV_per_atom": 52, "band_gap_eV": 3.44, "magnetic_order": "ferromagnetic", "kind_of_order_is_decided_in_this_method": false}, "notes_on_the_results": {"notes": ["The valence top is in the minority spin, and the conduction bottom in the other.", "The remaining notes are on the crystal's structure and ground state.", "The magnetic order is undecided, since the lowest states are too close to rank with confidence."]}, "run_times": {"this_property": ["HSE06 single point with band energies (18 atoms, 32 k-points, bands at 1 k-point, spin-polarised): 65 s on 16 vCPUs (Intel Xeon)."]}}